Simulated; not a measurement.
{"formula": "Ba2FeGe2O7", "space_group": "P-42_1m", "property": "orbital make-up of the electronic states", "method": {"name": "r²SCAN+U (U = 2.5 eV on Fe), with Löwdin's projections of the states", "program": "our DFT code", "known_error": "In our tests on eleven compounds of Cr to Ni, VASP's U, which acts on other orbitals than our DFT code's, gave the d states 1 to 9 points more of the valence edge, in one made the lowest empty state another band's, and moved the d states' centre up by up to 0.4 eV and the anion's p down by up to 0.6 in the five where those were compared, while another choice of orbitals often changes a share by 10 to 60% of itself."}, "notes": ["Our DFT code projects the states on free atoms' orbitals, made orthogonal by Löwdin's method, and our own script averages over energy, so counts and shares are approximate.", "A shell's centre is the mean energy of the middle 80% of its filled states, over all its element's atoms, and its marks are the means around their 10% and 90% points. Its count includes its share of the bonds, so a formally empty shell has one too.", "What a shell has below the lowest energy that is counted, as in the 2s bands of N, O and F, is left out, so its count can be short.", "Energies are from the valence-band top, and states are counted down to −12 eV, or −17 for Ba 5p and Ge 4s. A shell may have gaps between its marks, so its centre is a mean and needn't be a level. Weight in a distant band can pull a mark far out, and the centre too.", "The U lowers the filled states of the shell that it acts on and raises the empty ones, so these figures depend on its size.", "The shares of the highest filled and the lowest empty state are means over any states that are degenerate with them. Those within 0.3 eV can differ, since a flatter band nearby can outweigh that state.", "The empty d shell of Ba is projected on for the shares, and not for the counts.", "The d shell of Ba is wide enough to take in part of the neighbours' states, so its weight in the filled states can be too high.", "These states are calculated without spin–orbit coupling, which would split Ba 5p.", "The remaining notes are on the crystal's structure and ground state.", "In our tests on oxides, the gap in r²SCAN with a U missed measured ones by 0.5 eV on average, and was about as often too wide as too narrow.", "r²SCAN+U can choose the wrong magnetic order, or give one to a crystal that really has none."], "caution": "Some of these results are doubtful; see the notes after them.", "values": {"filled_shells": {"Ba 5p": {"electrons_per_atom": 5.9, "centre_eV": -12.3, "lower_mark_eV": -12.4, "upper_mark_eV": -11.5}, "Fe 3d": {"electrons_per_atom": 6.2, "centre_eV": -3.4, "lower_mark_eV": -6.0, "upper_mark_eV": -0.4}, "Ge 4s": {"electrons_per_atom": 0.5, "centre_eV": -8.6, "lower_mark_eV": -9.6, "upper_mark_eV": -6.8}, "Ge 4p": {"electrons_per_atom": 1.0, "centre_eV": -5.61, "lower_mark_eV": -6.8, "upper_mark_eV": -3.8}, "O 2p": {"electrons_per_atom": 5.1, "centre_eV": -3.97, "lower_mark_eV": -6.7, "upper_mark_eV": -2.5}}, "shares_within_0.3_eV_of_the_valence_band_top_percent": {"Fe 3d": 87, "O 2p": 9, "Ge 4s": 1, "Ge 4p": 1, "Ba 5d": 1, "the rest": 3}, "shares_within_0.3_eV_of_the_conduction_band_bottom_percent": {"O 2p": 11, "Ge 4s": 9, "Fe 3d": 3, "Ba 5d": 3, "the rest": 74}, "shares_of_the_highest_filled_state_percent": {"Fe 3d": 87, "O 2p": 9, "Ge 4p": 1, "Ge 4s": 1, "the rest": 2}, "shares_of_the_lowest_empty_state_percent": {"O 2p": 8, "Ge 4s": 8, "Fe 3d": 4, "Ba 5d": 2, "the rest": 77}}, "structure": {"cell": {"a": 8.516, "c": 5.493}, "sites": [["Ba", "4e", 0.1662, 0.6662, 0.4921], ["Fe", "2a", 0, 0, 0], ["Ge", "4e", 0.3615, 0.8615, 0.0351], ["O", "2c", 0, 0.5, 0.8419], ["O", "4e", 0.3642, 0.8642, 0.7209], ["O", "8f", 0.0793, 0.1879, 0.8187]], "relaxed_in": "r²SCAN+U (U = 2.5 eV on Fe)", "starting_structure": "a calculated one from the Materials Project"}, "ground_state": {"method": "r²SCAN+U", "program": "our DFT code", "energy_above_hull_meV_per_atom": 0, "magnetic_order": "antiferromagnetic"}, "notes_on_the_results": {"notes": ["The highest energy at which Ba 5p holds most of the states is −12.08 eV, and the next band begins 2.45 eV above that.", "The rest of the states lies in shells that aren't named, such as most elements' outer s, or in no orbital, as between the atoms. At the conduction-band bottom it is so large that the named shells are a poor description. Most metals' empty p shells aren't projected on, so their neighbours' counts and shares take in part of that weight.", "The remaining notes are on the crystal's structure and ground state.", "The lowest calculated mixture of competing phases rests on the fitted energy of Fe, with which that metal's compounds are usually off by 0.1 eV for each of its atoms, and seldom by over 0.3. Alloys and other metal-rich compounds of Fe are left out in r²SCAN+U, and one of them might lower the mixture.", "The electrons with a U may settle in several states, and this is the lowest that a search found in this cell."]}, "run_times": {"this_property": ["Our DFT code, r²SCAN+U single point with density of states, 2 runs (24 atoms, 45 k-points, 490-point k-mesh for the density of states, spin-polarised): 2.0 to 2.3 min each on 16 vCPUs (AMD EPYC).", "Of these, the runs added for the analysis of the shells (methods run: r²SCAN+U) used 37 vCPU-minutes.", "Of these, the runs added for the analysis of the band edges (methods run: r²SCAN+U) used 32 vCPU-minutes.", "A calculation may also rest on runs that weren't added for it."]}}